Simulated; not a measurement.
{"formula": "KMnO4", "space_group": "Pnma", "property": "lattice thermal conductivity", "of": {"temperature_K": 300}, "method": {"name": "harmonic phonons by finite displacements in r²SCAN", "program": "Our DFT code for the forces and phonopy 4.13 for the interpolation, with our own scripts for the force constants and sums", "known_error": "In our tests of r²SCAN, 11 of 136 crystals with a measured structure had an imaginary mode, and in 7 crystals whose lowest mode was at 20i to 73i cm⁻¹, VASP's lay within 9 cm⁻¹ of it."}, "notes": ["The remaining notes are on the crystal's structure and ground state.", "The gap in r²SCAN is typically 20 to 30% too narrow, by our tests."], "caution": "Some of these results are doubtful; see the notes after them.", "structure": {"cell": {"a": 9.041, "b": 5.645, "c": 7.362}, "sites": [["K", "4c", 0.1817, 0.25, 0.1571], ["Mn", "4c", 0.0625, 0.25, 0.6925], ["O", "4c", 0.1869, 0.25, 0.5394], ["O", "4c", 0.4025, 0.25, 0.8973], ["O", "8d", 0.081, 0.0192, 0.8164]], "relaxed_in": "r²SCAN", "starting_structure": "a measured one from the Crystallography Open Database"}, "values": {"conductivity_W_per_m_K": null}, "ground_state": {"method": "r²SCAN", "program": "our DFT code", "energy_above_hull_meV_per_atom": 25, "magnetic_order": "none"}, "notes_on_the_results": {"notes": ["No conductivity was calculated, since the Boltzmann equation needs every phonon to be real.", "There are imaginary modes at 1 of the 8 wavevectors that were calculated. The lowest calculated mode is 22i cm⁻¹ at Γ. It has 70% of its kinetic energy on O and 26% on K. O moves furthest. So the crystal would probably distort at 0 K, unless zero-point motion prevents it. Heat can make such a structure stable, which harmonic phonons can't show."]}, "run_times": {"this_property": ["Our DFT code, r²SCAN single point (24 atoms, 96 k-points): 42 s on 4 vCPUs (AMD EPYC).", "Our DFT code, r²SCAN single point, 93 runs: from 15 s (24 atoms, 96 k-points) to 72 s (48 atoms, 48 k-points) on 16 vCPUs, summing to 53 min.", "Our DFT code, r²SCAN DFPT permittivity and Born charges with their ground state (24 atoms, 54 k-points, further k-points of its own for the field's response): 21 s on 16 vCPUs (AMD EPYC).", "phonopy, phonon spectrum and thermal properties from given force constants (24 atoms): 4 s on 4 vCPUs (AMD EPYC).", "phonopy, phonon density of states from given force constants (24 atoms): 2 s on 4 vCPUs (AMD EPYC).", "Together these used 14 vCPU-hours."]}}